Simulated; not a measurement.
{"property": "hyperfine couplings of a paramagnetic defect, as ESR and ENDOR would see them", "host": "wurtzite AlN", "formula": "AlN", "defect": "Pd on a site of Al", "symbol": "Pd_Al", "charge": 1, "spin_S": "1", "method": "Every coupling is calculated by DFT, and not measured, in the plane-wave PAW program VASP 6.6.1 (a patched build), with the tensors as in Szász, Hornos, Marsman and Gali (Phys. Rev. B 88, 075202). Each is under its method's name: the screened hybrid HSE06; DD-PBE0, an unscreened hybrid with a share of 1/ε∞ = 0.236 of exact exchange (with ε∞ from r²SCAN in our DFT code); the meta-GGA r²SCAN; or the GGA PBEsol. With less exact exchange a trapped carrier tends to spread further. The cell has 160 sites, on r²SCAN's lattice from our DFT code, with the Γ point alone, a cutoff of 400 eV and the PAW files Al_GW, N and Pd_sv_GW. The starting structure and the spin came from an earlier search over sites, shapes and spins, in r²SCAN and HSE06 in our DFT code. HSE06 relaxed it at that spin, aiming at forces under 0.05 eV/Å. Each method was then made self-consistent at that one structure and spin, from HSE06's orbitals. To show the one k-point's error, which is probably smaller in the hybrids, PBEsol was also run on a 2×2×2 Monkhorst–Pack mesh. The contact term includes VASP's perturbative term for the core's polarisation at N and Pd, which VASP finds with a GGA's potential in every method. It leaves out the frozen core's polarisation at Al. No quadrupole coupling is given for Pd, as the field gradient there depends too much on the PAW file or on spin–orbit coupling. No zero-field splitting is given, since this method can't give one for spins on heavier atoms or on separate anions. The calculation is scalar-relativistic, with no spin–orbit coupling, and so has no g shift and no orbital term. It has no vibrations either. Nuclear spins, moments and abundances are from EasySpin's table, after Stone (IAEA INDC(NDS)-0658 and 0650).", "lab_check": "For transition-metal guests' own nuclei, the method missed its check against 28 measured couplings: HSE06's median error in a coupling's size was 39%, with 8 within 30%. DD-PBE0's was 39%, r²SCAN's 51% and PBEsol's 48%. Even the 16 d³ and d⁵ ions of V to Fe, which have little orbital moment, were all too small in size in HSE06, by 30 to 57%. The 5 d⁷ and d⁸ ions of Co, Ni and Cu, whose orbital term is left out, were all too large, by 15 to 216%. For nuclei other than transition-metal guests' own, the method passed its check against 73 measured couplings of 45 centres: HSE06's median error in a coupling's size was 7%, with 65 within 30%. DD-PBE0's was 7%, r²SCAN's 10% and PBEsol's 19%. HSE06's median error in 16 measured quadrupole couplings' sizes was 8%, and 58 of 71 centres had the point group of their source's model. Signs weren't checked, and many of the measured values were read from abstracts or from others' tables. Another 8 measured centres have no finished calculation.", "known_error": "In tests in HSE06 on a few centres, the largest coupling of the atom with the most spin changed by up to 7% in a cell twice as large (5 centres, in SiC, AlN, Si₃N₄ and HfO₂), by up to 3% with a higher cutoff and finer grids (9 centres), and by under 1% when relaxed further (10). In the first two of those tests, weaker couplings changed by up to 11% and 6%. All of those were at the Γ point. For five more centres in smaller cells of InGaZnO₄, In₂O₃ and ZnO, three of them at a mean-value point, the higher cutoff and finer grids changed none by over 4%. In narrower gaps the spin reaches further, and the errors are larger: for Se⁺ in Si, in PBEsol, 512 sites on a mesh changed the nearest Si's coupling by about 20%, and a weaker one by over a factor of two. Each PAW file was tested on a few small radicals or free ions, against all-electron X2C in PySCF in the same functional, with the coupling's operator by our own code. Each isotope below has VASP's error in a for the worst test with s-like spin, and for the worst with pure p or d spin, whose a comes from polarisation alone, where there was such a test. Those errors are percentages of the all-electron HSE06 value, and a positive one lies on the side away from zero. With p or d spin, much of r²SCAN's and PBEsol's difference from HSE06 in a is this error in the core's treatment, so b and the atoms' spins compare the functionals more fairly. The field gradients weren't tested in that way. Quadrupole couplings of B, Zn, Ga, Ge and In may be somewhat off. Searching 47 defects again, with three times the random moves, found a state that was over 0.1 eV lower at 5 of their 154 stable charges (3%), all in oxides.", "definitions": "Couplings are for H = S·A·I, with the state's whole spin S, and include the sign of the isotope's magnetic moment. The isotropic part a is the contact term. The axial part b is half of the dipolar principal value of largest size, so an axial tensor has a + 2b along its axis and a − b across it. At g = 2, 28.0 MHz splits a line by 1 mT. Vzz is the electric field gradient's principal value of largest size, and η is |Vxx − Vyy|/|Vzz|. In the methods other than HSE06, b and Vzz are from the principal values whose axes lie nearest to HSE06's. An atom's spin is the net spin, in electrons, of all the space that is nearer to it than to any other atom, so a vacancy's is shared among its neighbours. The parts by angular momentum are those within its PAW sphere, which misses much of a diffuse orbital and can take in some of a neighbour's. Places are in Å from the defect's middle. They and the axes are in the Cartesian frame of the primitive cell below. A small v is a vacancy.", "notes": ["Spin lies in the d shell of Pd. Except in high-spin d⁵ and octahedral d³, the missing orbital term can change its couplings by up to a factor of three, or even their sign.", "The quadrupole coupling of Al may be somewhat too small, through its PAW file."], "structure_in_HSE06": {"in_words": "One Pd lies on a 4-fold site of Al, with 4 N at 2.00 to 2.05 Å.", "atoms_as_element_x_y_z_spin": ["Pd 0.00 0.00 0.00 0.79", "N 0.00 0.00 2.00 -0.01", "N -1.72 -0.99 -0.48 0.34", "N 1.72 -0.99 -0.48 0.34", "N 0.00 1.99 -0.48 0.34"]}, "spin_on_all_atoms_by_element": {"HSE06": {"Al": 0.07, "N": 1.14, "Pd": 0.79}, "DD-PBE0": {"Al": 0.07, "N": 1.14, "Pd": 0.79}, "r²SCAN": {"Al": 0.07, "N": 1.13, "Pd": 0.8}, "PBEsol": {"Al": 0.11, "N": 1.14, "Pd": 0.76}, "PBEsol on the mesh": {"Al": 0.11, "N": 1.12, "Pd": 0.77}}, "isotopes": {"¹⁰⁵Pd": {"I": "5/2", "γ/2π_MHz/T": -1.959, "Q_barn": 0.66, "natural_abundance_percent": 22.33, "tests_on_radicals": {"with pure d spin": {"all_electron_a_in_HSE06_MHz": 134, "VASP's_error_percent": {"HSE06": 2, "r²SCAN": 11, "PBEsol": 0}}}}, "¹⁴N": {"I": "1", "γ/2π_MHz/T": 3.078, "Q_barn": 0.02044, "natural_abundance_percent": 99.632, "tests_on_radicals": {"with s-like spin": {"all_electron_a_in_HSE06_MHz": 127, "VASP's_error_percent": {"HSE06": 2, "r²SCAN": 13, "PBEsol": 5}}, "with pure p spin": {"all_electron_a_in_HSE06_MHz": 26.2, "VASP's_error_percent": {"HSE06": 6, "r²SCAN": 67, "PBEsol": 22}}, "VASP's_error_in_b_in_HSE06_percent": 3}}, "²⁷Al": {"I": "5/2", "γ/2π_MHz/T": 11.103, "Q_barn": 0.1466, "natural_abundance_percent": 100.0, "tests_on_radicals": {"with s-like spin": {"all_electron_a_in_HSE06_MHz": 640, "VASP's_error_percent": {"HSE06": -1, "r²SCAN": -5, "PBEsol": 0}}, "with pure p spin": {"all_electron_a_in_HSE06_MHz": -118, "VASP's_error_percent": {"HSE06": 4, "r²SCAN": 11, "PBEsol": -4}}, "VASP's_error_in_b_in_HSE06_percent": 0}}}, "about_the_shells": "No symmetry was imposed on the runs. The approximate point group has those of the crystal's operations that keep the nearby atoms within 0.07 Å (0.2 Å in a flexible network, if its bonds match), and the main spins and their couplings within 15%, in HSE06 or on a mesh if one was run. Spins and tensors are averaged over it, since the supercell and its k-point often have less symmetry than the defect. Where they split like nuclei by more than that, the group found is too low. A shell is the nuclei of one element that lie about as far from the defect's middle and whose principal values match within about 5% of the largest, by symmetry or by chance. Its values are their mean, and its place, neighbours and axis are those of one of them. Only the defect's own atoms, those with the most spin and the most strongly coupled are given, and none that lies nearly as close to the defect's image in the next cell. The values are for one frozen structure, whose spin can be gathered on fewer atoms than ESR finds. A real centre that hops or tunnels between like distortions shows their average, and one on another of the host's sites may differ.", "approximate_point_group": "C3v", "shells": [{"nucleus": "¹⁰⁵Pd", "count": 1, "role": "the defect's own and the one with the most spin in HSE06", "place_Å": "0.00 0.00 0.00", "neighbours": "4 N at 2.00 to 2.05 Å", "spin_on_each_atom": {"HSE06": 0.792, "DD-PBE0": 0.792, "r²SCAN": 0.8, "PBEsol": 0.758, "PBEsol on the mesh": 0.765}, "spin_in_its_sphere_in_HSE06": {"s": -0.004, "p": 0.048, "d": 0.671, "f": 0.001}, "isotropic_a_MHz": {"HSE06": 60.1, "DD-PBE0": 60.3, "r²SCAN": 54.5, "PBEsol": 29.7, "PBEsol on the mesh": 29.8}, "core's_part_of_a_in_HSE06_MHz": 13.7, "axial_b_MHz": {"HSE06": 25.1, "DD-PBE0": 25.0, "r²SCAN": 22.6, "PBEsol": 21.9, "PBEsol on the mesh": 22.1}, "principal_values_in_HSE06_MHz": [110, 35.0, 35.0], "axis_of_b_in_HSE06": "0.00 0.00 1.00"}, {"nucleus": "¹⁴N", "count": 3, "place_Å": "-1.72 -0.99 -0.48", "from_the_nearest_atom_with_the_most_spin_Å": 2.04, "neighbours": "3 Al at 1.88 to 1.91 Å and 1 Pd at 2.04 Å", "spin_on_each_atom": {"HSE06": 0.338, "DD-PBE0": 0.337, "r²SCAN": 0.322, "PBEsol": 0.303, "PBEsol on the mesh": 0.303}, "spin_in_its_sphere_in_HSE06": {"s": 0.011, "p": 0.225}, "isotropic_a_MHz": {"HSE06": 9.42, "DD-PBE0": 9.24, "r²SCAN": 13.3, "PBEsol": 6.87, "PBEsol on the mesh": 7.27}, "core's_part_of_a_in_HSE06_MHz": -8.47, "axial_b_MHz": {"HSE06": 6.88, "DD-PBE0": 6.84, "r²SCAN": 6.4, "PBEsol": 5.44, "PBEsol on the mesh": 5.41}, "principal_values_in_HSE06_MHz": [23.2, 4.53, 0.56], "axis_of_b_in_HSE06": "0.85 0.49 0.19", "quadrupole_coupling_eQVzz/h_MHz": {"HSE06": 3.3, "DD-PBE0": 3.29, "r²SCAN": 3.08, "PBEsol": 2.85, "PBEsol on the mesh": 2.88}, "η_in_HSE06": 0.02}, {"nucleus": "²⁷Al", "count": 3, "place_Å": "-1.60 -0.92 -2.39", "from_the_nearest_atom_with_the_most_spin_Å": 3.02, "neighbours": "4 N at 1.87 to 1.91 Å", "spin_on_each_atom": {"HSE06": 0.001, "DD-PBE0": 0.001, "r²SCAN": 0.001, "PBEsol": 0.003, "PBEsol on the mesh": 0.003}, "spin_in_its_sphere_in_HSE06": {"s": -0.001, "p": -0.002, "d": 0.002}, "isotropic_a_MHz": {"HSE06": -5.03, "DD-PBE0": -5.0, "r²SCAN": -5.02, "PBEsol": -3.87, "PBEsol on the mesh": -3.92}, "axial_b_MHz": {"HSE06": 0.32, "DD-PBE0": 0.32, "r²SCAN": 0.33, "PBEsol": 0.33, "PBEsol on the mesh": 0.33}, "principal_values_in_HSE06_MHz": [-5.52, -5.18, -4.39], "axis_of_b_in_HSE06": "0.50 0.29 0.82", "quadrupole_coupling_eQVzz/h_MHz": {"HSE06": 4.78, "DD-PBE0": 4.79, "r²SCAN": 4.58, "PBEsol": 4.56, "PBEsol on the mesh": 4.52}, "η_in_HSE06": 0.72}, {"nucleus": "²⁷Al", "count": 3, "place_Å": "1.59 -0.92 2.61", "from_the_nearest_atom_with_the_most_spin_Å": 3.19, "neighbours": "4 N at 1.87 to 1.93 Å", "spin_on_each_atom": {"HSE06": 0.003, "DD-PBE0": 0.003, "r²SCAN": 0.003, "PBEsol": 0.004, "PBEsol on the mesh": 0.004}, "spin_in_its_sphere_in_HSE06": {"s": 0.001, "p": 0.002}, "isotropic_a_MHz": {"HSE06": 3.58, "DD-PBE0": 3.64, "r²SCAN": 3.87, "PBEsol": 3.77, "PBEsol on the mesh": 3.73}, "axial_b_MHz": {"HSE06": 0.47, "DD-PBE0": 0.48, "r²SCAN": 0.51, "PBEsol": 0.59, "PBEsol on the mesh": 0.6}, "principal_values_in_HSE06_MHz": [4.52, 3.3, 2.91], "axis_of_b_in_HSE06": "0.65 -0.38 0.66", "quadrupole_coupling_eQVzz/h_MHz": {"HSE06": 4.27, "DD-PBE0": 4.27, "r²SCAN": 4.0, "PBEsol": 3.95, "PBEsol on the mesh": 3.97}, "η_in_HSE06": 0.76}, {"nucleus": "¹⁴N", "count": 1, "place_Å": "0.00 0.00 2.00", "from_the_nearest_atom_with_the_most_spin_Å": 2.0, "neighbours": "3 Al at 1.93 to 1.94 Å and 1 Pd at 2.00 Å", "spin_on_each_atom": {"HSE06": -0.009, "DD-PBE0": -0.008, "r²SCAN": 0.011, "PBEsol": 0.041, "PBEsol on the mesh": 0.04}, "spin_in_its_sphere_in_HSE06": {"p": -0.008}, "isotropic_a_MHz": {"HSE06": 0.63, "DD-PBE0": 0.62, "r²SCAN": 1.14, "PBEsol": 0.49, "PBEsol on the mesh": 0.48}, "core's_part_of_a_in_HSE06_MHz": 0.21, "axial_b_MHz": {"HSE06": -1.86, "DD-PBE0": -1.84, "r²SCAN": -1.55, "PBEsol": -1.03, "PBEsol on the mesh": -1.04}, "principal_values_in_HSE06_MHz": [-3.1, 2.49, 2.49], "axis_of_b_in_HSE06": "0.00 0.00 1.00", "quadrupole_coupling_eQVzz/h_MHz": {"HSE06": 5.05, "DD-PBE0": 5.03, "r²SCAN": 4.77, "PBEsol": 4.43, "PBEsol on the mesh": 4.44}, "η_in_HSE06": 0.0}, {"nucleus": "²⁷Al", "count": 6, "place_Å": "1.60 2.74 0.15", "from_the_nearest_atom_with_the_most_spin_Å": 3.18, "neighbours": "4 N at 1.87 to 1.89 Å", "spin_on_each_atom": {"HSE06": 0.009, "DD-PBE0": 0.009, "r²SCAN": 0.009, "PBEsol": 0.012, "PBEsol on the mesh": 0.013}, "spin_in_its_sphere_in_HSE06": {"d": 0.004}, "isotropic_a_MHz": {"HSE06": -1.42, "DD-PBE0": -1.22, "r²SCAN": -0.58, "PBEsol": 1.84, "PBEsol on the mesh": 3.13}, "axial_b_MHz": {"HSE06": 0.77, "DD-PBE0": 0.78, "r²SCAN": 0.79, "PBEsol": 0.9, "PBEsol on the mesh": 0.9}, "principal_values_in_HSE06_MHz": [-2.43, -1.95, 0.12], "axis_of_b_in_HSE06": "0.81 0.43 0.40", "quadrupole_coupling_eQVzz/h_MHz": {"HSE06": -2.6, "DD-PBE0": -2.61, "r²SCAN": -2.5, "PBEsol": -2.52, "PBEsol on the mesh": -2.47}, "η_in_HSE06": 0.73}, {"nucleus": "¹⁴N", "count": 6, "place_Å": "-4.68 -0.90 -0.46", "from_the_nearest_atom_with_the_most_spin_Å": 4.79, "neighbours": "4 Al at 1.87 to 1.90 Å", "spin_on_each_atom": {"HSE06": 0.02, "DD-PBE0": 0.02, "r²SCAN": 0.022, "PBEsol": 0.025, "PBEsol on the mesh": 0.022}, "spin_in_its_sphere_in_HSE06": {"s": 0.001, "p": 0.015}, "isotropic_a_MHz": {"HSE06": 1.13, "DD-PBE0": 1.12, "r²SCAN": 1.48, "PBEsol": 1.03, "PBEsol on the mesh": 1.29}, "core's_part_of_a_in_HSE06_MHz": -0.54, "axial_b_MHz": {"HSE06": 0.6, "DD-PBE0": 0.6, "r²SCAN": 0.67, "PBEsol": 0.7, "PBEsol on the mesh": 0.6}, "principal_values_in_HSE06_MHz": [2.33, 0.53, 0.52], "axis_of_b_in_HSE06": "1.00 0.00 0.03", "quadrupole_coupling_eQVzz/h_MHz": {"HSE06": -0.07, "DD-PBE0": -0.07, "r²SCAN": -0.05, "PBEsol": -0.04, "PBEsol on the mesh": -0.06}}, {"nucleus": "²⁷Al", "count": 1, "place_Å": "0.00 0.00 -4.82", "from_the_nearest_atom_with_the_most_spin_Å": 4.82, "neighbours": "4 N at 1.88 to 1.98 Å", "spin_on_each_atom": {"HSE06": 0.001, "DD-PBE0": 0.001, "r²SCAN": 0.0, "PBEsol": 0.0, "PBEsol on the mesh": 0.0}, "isotropic_a_MHz": {"HSE06": 0.15, "DD-PBE0": 0.15, "r²SCAN": 0.08, "PBEsol": -0.14, "PBEsol on the mesh": -0.13}, "axial_b_MHz": {"HSE06": 0.21, "DD-PBE0": 0.21, "r²SCAN": 0.17, "PBEsol": 0.12, "PBEsol on the mesh": 0.12}, "principal_values_in_HSE06_MHz": [0.57, -0.06, -0.06], "axis_of_b_in_HSE06": "0.00 0.00 1.00", "quadrupole_coupling_eQVzz/h_MHz": {"HSE06": 7.23, "DD-PBE0": 7.24, "r²SCAN": 7.0, "PBEsol": 7.04, "PBEsol on the mesh": 7.05}, "η_in_HSE06": 0.0}], "agreement_between_methods": {"about": "Each is against HSE06. The overlap is 1 − Σ|s − s′|/Σ(|s| + |s′|) over all atoms, and is 1 where their spins are the same. The counts and the mean are over the shells above that have a principal value of 5 MHz or more in HSE06, and the mean is of the changes' sizes, in the principal value whose axis lies nearest to that of HSE06's largest. DD-PBE0 has nearly HSE06's share of exact exchange in this host, so their agreement is little test.", "DD-PBE0": {"overlap_of_the_atoms'_spins": 1.0, "shells_with_the_same_sign_of_a": "3 of 3", "same_strongest_shell": true, "mean_change_in_the_largest_principal_value_percent": 1}, "r²SCAN": {"overlap_of_the_atoms'_spins": 0.97, "shells_with_the_same_sign_of_a": "3 of 3", "same_strongest_shell": true, "mean_change_in_the_largest_principal_value_percent": 8}, "PBEsol": {"overlap_of_the_atoms'_spins": 0.93, "shells_with_the_same_sign_of_a": "3 of 3", "same_strongest_shell": true, "mean_change_in_the_largest_principal_value_percent": 26}}, "host_crystal": {"space_group": "P6_3mc", "primitive_cell_Å": ["3.1071 0.0000 0.0000", "-1.5536 2.6908 0.0000", "0.0000 0.0000 4.9789"], "supercell_matrix": [[-4, 0, 0], [1, -2, 2], [2, 5, 0]], "nearest_image_Å": 12.4}, "run_times": ["a rough start in PBEsol or PBEsol+U, an HSE06 relaxation, and the couplings in HSE06 and then in the three other methods, and in PBEsol on a mesh, in VASP (160 atoms): 4,736 s on 16 vCPUs (Intel Xeon)."]}